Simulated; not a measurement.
{"step": "CH3CH* → CH3C* + H*", "face": "tetragonal WSi₂(112)", "about": "Part of a network of reactions for the thermal atomic layer deposition of WSi2 on itself. The slab was cut from the crystal at rev-vdW-DF2's lattice (a = 3.226, c = 7.858 Å), and is 8.4 Å thick, with its lowest 57% of atoms held and Si outermost. In rev-vdW-DF2 it had the lowest surface energy of 19 endings of 9 low-index faces that aren't polar, each in its smallest cell, at chemical potentials midway between those of the film's equilibria with its two neighbouring solids. In rev-vdW-DF2's tests of this slab with Cl, CO and an adatom, a finer k-mesh than the energies' moved an energy of adsorption by up to 0.005 eV (0.3%), a wider cell (where the site was the same) by 0.04 eV (2.4%), and more held layers by 0.09 eV (5.5%), where the percentages are of those energies' mean size. Its outer atoms shift off their symmetric places, in patterns that lie within 0.02 eV a cell of one another. The film is taken to be this form of the crystal, though it may grow in another, or be amorphous.", "method": "Plane-wave PAW DFT in our DFT code. rev-vdW-DF2 made the structures and vibrations, from starts that learned potentials proposed, and r²SCAN+rVV10, optB88-vdW and RPBE are single points on those structures. optB88-vdW is close kin to rev-vdW-DF2, so their agreement shows little, and RPBE has no dispersion, so it binds large fragments too weakly. A star marks what is adsorbed. Each fragment is alone in its cell on a clean face, where a film that grows is crowded and rough. Energies are electronic, with no zero-point energy unless they say so. The slab is W24Si60, with its lowest 48 atoms held, in a cell of 1.24 nm² by 25 Å, with a dipole correction. Its k-mesh is 2×2 shifted for structures and 3×3 for energies, which are extrapolated from a Gaussian smearing of 0.2 eV. Each energy had a search for lower electronic states. rev-vdW-DF2's also tested for a magnet, and the other methods have spin only where it found one. Wavenumbers are with the slab held still, so by the reduced mass the stretch of a bond to one of its atoms is too low, by up to about half where that atom is much the lighter. Reactants and products are each at their lowest found, and apart, from runs that aren't among those timed here. Atoms count as bonded within 1.22 times the sum of their covalent radii plus 0.1 Å, and hollows of different stacking aren't told apart.", "search": "The learned potential PET-MAD began 18 scans and 40 guesses with the bonds half made, and refined the lowest, which it also tried at 24 other places. Another learned potential climbed from 32 copies of the lowest tops. DFT tried 2 of the lowest paths, and a lower one may exist. Moves between sites and conformers are taken to be faster than the step. One calculator jumped between all these structures, which is the likely cause of any warning on its trajectory's energy.", "known_errors": ["Against 15 barriers of small molecules on Ru, Rh, Ir and NiAl, derived from measurements (three are those of functionals that match molecular beams, one of them RPBE), the mean absolute error was 0.41 eV (46% of the mean size) in rev-vdW-DF2, 0.50 (55%) in r²SCAN+rVV10, 0.35 (39%) in optB88-vdW and 0.16 (18%) in RPBE. On average rev-vdW-DF2 put the 7 from the gas 0.56 eV (77%) too low, the 5 splittings on the surface 0.29 eV (31%) too low and the 3 recombinations 0.28 eV (22%) too high. In rev-vdW-DF2, 29 differences between them of over 0.2 eV (0.87 on average) were 58% off, and 86% had the right sign. So rev-vdW-DF2 missed our pass mark (0.2 eV and 25%, with differences under 50% off and 85% right in sign). RPBE met it. Trends between faces are barely tested. No measured case had a halogen, a precursor or a large ligand, or was on Mo or a silicide.", "A random 162 steps were searched again on PET-MAD alone, about three times as hard and from another seed. In rev-vdW-DF2 its top was over 0.1 eV lower (about 14% of a typical barrier) in 24, and that much higher in 11. Only 10 of the lower ones were converged saddles that lead to the products, and those were at most 0.5 eV lower.", "As a test of the program alone, VASP made r²SCAN+rVV10 single points on the same structures for 1099 steps of smaller fragments without spin. Its barriers differed from our DFT code's by a mean 0.004 eV (0.6% of their mean size), and by at most 0.03."], "outcome": "The top is a saddle that was converged on DFT's forces, with a negative curvature along its mode. DFT relaxations from its two sides gave the structures before and after it. Those could stop at 0.05 eV/Å, so either may be a shelf and no true minimum.", "top_above_the_reactants_eV": {"rev-vdW-DF2": 0.74, "r²SCAN+rVV10": 0.86, "optB88-vdW": 0.78, "RPBE": 0.82, "range": "0.12 eV, 15% of their mean size (0.12 eV without RPBE)"}, "reaction_energy_eV": {"rev-vdW-DF2": -0.35, "r²SCAN+rVV10": -0.37, "optB88-vdW": -0.36, "RPBE": -0.31, "range": "0.06 eV, 17% of their mean size (0.02 eV without RPBE)", "signs": "agree"}, "rates": {"about": "By transition-state theory, at kT/h over the highest in free energy of the top and the two sides, with no tunnelling, diffusion or count of equivalent paths. Where two fragments meet, a constant is per site, and is to be multiplied by both coverages. The adsorbate's atoms vibrate harmonically on a rigid slab, with imaginary modes and those under 50 cm⁻¹ raised to that, which understates the entropy of what is loosely bound.", "°C": [200, 300, 400], "forward": {"rev-vdW-DF2_zero_point_change_to_the_top_eV": -0.14, "rev-vdW-DF2_prefactor_over_the_top_at_300_°C_per_s": "8.0e+12", "log10_rate_constant_per_s": {"rev-vdW-DF2": [6.5, 7.7, 8.5], "r²SCAN+rVV10": [5.2, 6.6, 7.6], "optB88-vdW": [6.1, 7.3, 8.2], "RPBE": [5.6, 7.0, 7.9], "range": [1.3, 1.1, 0.9], "range_without_RPBE": [1.3, 1.1, 0.9]}}, "backward": {"rev-vdW-DF2_zero_point_change_to_the_top_eV": -0.05, "rev-vdW-DF2_prefactor_over_the_top_at_300_°C_per_s": "8.8e+12", "log10_rate_constant_per_s": {"rev-vdW-DF2": [1.9, 3.8, 5.2], "r²SCAN+rVV10": [0.3, 2.6, 4.2], "optB88-vdW": [1.3, 3.3, 4.8], "RPBE": [1.4, 3.5, 4.9], "range": [1.6, 1.2, 1.0], "range_without_RPBE": [1.6, 1.2, 1.0]}}}, "in_rev-vdW-DF2": {"apart": {"CH3CH*": "C to 2 Si", "CH3C*": "C to 2 Si and 1 W", "H*": "H to 1 Si"}, "along_the_path": {"before": {"eV_against_the_top_on_the_structures_mesh": -0.73, "parting_C1–H2_Å": 1.11, "bonded": "C to 2 Si"}, "top": {"eV_against_the_top_on_the_structures_mesh": 0.0, "parting_C1–H2_Å": 1.62, "bonded": "C to 2 Si and 1 W; H to 1 W"}, "after": {"eV_against_the_top_on_the_structures_mesh": -0.25, "parting_C1–H2_Å": 2.45, "bonded": "C to 2 Si and 1 W; H to 1 Si and 1 W"}}, "at_the_top": {"bonds_to_the_slab_Å": {"C1–Si(s)": [1.87, 1.89], "C1–W(s)": [2.35], "H2–W(s)": [1.78]}, "own_bonds_Å": {"C1–C3": 1.53, "C3–H4": 1.1, "C3–H5": 1.1, "C3–H6": 1.1}, "bader_charge_e": -1.57, "bader_charges_e": {"C1": -1.52, "H2": -0.14, "C3": 0.05, "H4": 0.01, "H5": 0.02, "H6": 0.01}, "work_function_eV": {"clean": 4.63, "with_it": 4.42}, "d_band_centre_of_the_bonded_atoms_when_clean_eV": -0.31, "largest_move_of_a_slab_atom_Å": 0.45, "wavenumbers_cm-1": "794i 158 174 214 348 432 496 614 1005 1035 1046 1356 1428 1431 1774 2917 2978 2990", "structure_Å": "C1 0.00 0.00 0.65; H2 -1.57 -0.41 0.56; C3 -0.06 -0.44 2.11; H4 -0.83 0.12 2.67; H5 0.91 -0.25 2.60; H6 -0.28 -1.51 2.21; W(s) -1.47 -0.07 -1.19; Si(s) 1.05 -1.02 -0.51; Si(s) 0.07 1.81 0.09"}}, "doubts": ["Some of these results are doubtful; see the notes after them."], "notes_on_the_results": {"doubts": ["CH3CH* moves distant atoms of the slab by up to 0.41 Å, so its energy may include a change of the face itself."]}, "run_times": ["a search for a fragment's poses with the learned potential PET-MAD (90 atoms): 151 s on 16 vCPUs (Intel Xeon).", "a search for a step's saddles with the learned potential PET-MAD (90 atoms): 840 s on 16 vCPUs (AMD EPYC).", "rev-vdW-DF2 search for a saddle and its ends in our DFT code, with the learned potential PET-MAD choosing the steps, 2 runs (90 atoms): 379 to 1,349 s each on 16 vCPUs (AMD EPYC, Intel Xeon).", "rev-vdW-DF2 relaxation of a slab in our DFT code (84 atoms): 26 s on 16 vCPUs (AMD EPYC).", "rev-vdW-DF2 single point on a slab in our DFT code, with a search for lower electronic states, 3 runs (84 to 90 atoms): 16 to 210 s each on 16 vCPUs (AMD EPYC).", "r²SCAN+rVV10 single point on a slab in our DFT code, with a search for lower electronic states, 2 runs (84 to 90 atoms): 82 to 252 s each on 16 vCPUs (AMD EPYC, Intel Xeon).", "optB88-vdW single point on a slab in our DFT code, with a search for lower electronic states, 2 runs (84 to 90 atoms): 29 to 136 s each on 16 vCPUs (AMD EPYC, Intel Xeon).", "RPBE single point on a slab in our DFT code, with a search for lower electronic states, 2 runs (84 to 90 atoms): 19 to 32 s each on 16 vCPUs (AMD EPYC).", "searches for saddles and their ends with a learned potential, and not DFT (90 atoms): 18 s on one shared H100.", "rev-vdW-DF2 force constants of an adsorbate by finite differences in our DFT code (90 atoms): 552 s on 16 vCPUs (Intel Xeon)."]}